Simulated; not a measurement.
{"series": "ZrO2 with 2 X on cation sites, in a cell of 32 formula units, as a (001) film at -3% strain", "what_changes": "the element X", "about": "These values are gathered from the members' own records, and the series may have further members that aren't given here. A pair of members is compared in the methods that have both. The methods disagree on it if two put it in opposite orders, each by more than any stated margin, and it's otherwise too close to tell if one is within that margin. Signs are counted likewise. A percentage is null where the mean size is within the margin. Agreement between methods doesn't show that they're right.", "quantities": [{"quantity": "the monoclinic (P2₁/c) phase's energy over that of the polar phase in the film's named orientation, in meV per formula unit", "methods_and_checks": ["DFT, from structures that the learned potential PET-MAD proposed. Each semilocal functional has its own relaxations, and any other method is a single point on those of r²SCAN+rVV10. A film is a bulk cell, strained from its own composition's stress-free polar phase. This phase takes its lowest orientation on that plane in r²SCAN+rVV10, while the polar one that it's set against isn't turned. The other methods mostly keep that orientation, which needn't be their lowest. The nearest checks against measurements follow, for r²SCAN+rVV10. The tetragonal phase's energy over the monoclinic's at 0 K, against the heats of that change in hot HfO2 and ZrO2: 28% too high on 2 values (mark 30%); the change is 98% off. This missed our marks. Whether the dopants with which one lab found a high remanent polarisation (Y, La, Sr, Ba, Nd, Sm and Er) favour polar over monoclinic HfO2, at 6.25%, more than those with a low one (Al, Ga, In, Mg, Co and Ni): 42 of 42 pairs go the right way. This met our marks. The order within either group wasn't tested. Which way HfO2's phases move with more Y, Sr, Ba, Mg or Ce, against experiment: 5 of 6 go the right way. This met our marks. The wrong one is Mg's."], "members": [{"member": "Si", "r²SCAN+rVV10": -26.8, "r²SCAN": -41.4, "PBEsol": -46.5, "LDA": -37.0, "HSE06": -55.0}, {"member": "Ge", "r²SCAN+rVV10": -39.0, "r²SCAN": -52.0, "PBEsol": -53.5, "LDA": -41.9, "HSE06": -62.2}, {"member": "Ce", "note": "Its own record lists a doubt. The cell that is listed as the monoclinic phase is strongly distorted, and lies 43% of the way to the tetragonal phase.", "r²SCAN": -28.6, "PBEsol": -25.0, "LDA": -12.9, "HSE06": -42.1}, {"member": "Ti", "r²SCAN+rVV10": -32.7, "r²SCAN": -47.9, "PBEsol": -48.0, "LDA": -34.1, "HSE06": -55.7}]}, {"quantity": "the tetragonal (P4₂/nmc) phase's energy over that of the polar phase in the film's named orientation, in meV per formula unit", "methods_and_checks": ["DFT, from structures that the learned potential PET-MAD proposed. Each semilocal functional has its own relaxations, and any other method is a single point on those of r²SCAN+rVV10. A film is a bulk cell, strained from its own composition's stress-free polar phase. This phase takes its lowest orientation on that plane in r²SCAN+rVV10, while the polar one that it's set against isn't turned. The other methods mostly keep that orientation, which needn't be their lowest. The nearest checks against measurements follow, for r²SCAN+rVV10. The tetragonal phase's energy over the monoclinic's at 0 K, against the heats of that change in hot HfO2 and ZrO2: 28% too high on 2 values (mark 30%); the change is 98% off. This missed our marks. Whether the dopants with which one lab found a high remanent polarisation (Y, La, Sr, Ba, Nd, Sm and Er) favour polar over monoclinic HfO2, at 6.25%, more than those with a low one (Al, Ga, In, Mg, Co and Ni): 42 of 42 pairs go the right way. This met our marks. The order within either group wasn't tested. Which way HfO2's phases move with more Y, Sr, Ba, Mg or Ce, against experiment: 5 of 6 go the right way. This met our marks. The wrong one is Mg's."], "members": [{"member": "Si", "note": "Its own record lists a doubt. The cell that is listed as tetragonal is so only on average. It has distorted with the cell's own period, and only 60% of the Hf and Zr that could have eight bonds keep them. An undistorted tetragonal phase would lie higher.", "r²SCAN+rVV10": -68.9, "r²SCAN": -67.5, "PBEsol": -62.5, "LDA": -73.5, "HSE06": -69.9}, {"member": "Ge", "r²SCAN+rVV10": -48.8, "r²SCAN": -45.1, "PBEsol": -44.0, "LDA": -60.3, "HSE06": -47.1}, {"member": "Ce", "r²SCAN+rVV10": -22.4, "r²SCAN": -17.1, "PBEsol": -23.9, "LDA": -44.8, "HSE06": -17.1}, {"member": "Ti", "r²SCAN+rVV10": -13.1, "r²SCAN": -9.8, "PBEsol": -12.0, "LDA": -24.9, "HSE06": -14.9}], "agreement": {"margin": 2.0, "all methods": {"on_each_member's_sign": {"agree": 4, "disagree": 0}, "on_each_pair's_order": {"agree": 6, "disagree": 0}}, "r²SCAN against r²SCAN+rVV10": {"on_each_member's_sign": {"agree": 4, "disagree": 0}, "on_each_pair's_order": {"agree": 6, "disagree": 0}, "mean_difference": 3.42, "mean_absolute_difference_as_percent_of_the_mean_size": 8.9, "mean_absolute_difference_in_changes_between_members_as_percent_of_their_mean_size": 6.2}, "PBEsol against r²SCAN+rVV10": {"on_each_member's_sign": {"agree": 4, "disagree": 0}, "on_each_pair's_order": {"agree": 6, "disagree": 0}, "mean_difference": 2.7, "mean_absolute_difference_as_percent_of_the_mean_size": 9.0, "mean_absolute_difference_in_changes_between_members_as_percent_of_their_mean_size": 14.1}, "LDA against r²SCAN+rVV10": {"on_each_member's_sign": {"agree": 4, "disagree": 0}, "on_each_pair's_order": {"agree": 6, "disagree": 0}, "mean_difference": -12.6, "mean_absolute_difference_as_percent_of_the_mean_size": 32.8, "mean_absolute_difference_in_changes_between_members_as_percent_of_their_mean_size": 27.7}, "HSE06 against r²SCAN+rVV10": {"on_each_member's_sign": {"agree": 4, "disagree": 0}, "on_each_pair's_order": {"agree": 6, "disagree": 0}, "mean_difference": 1.05, "mean_absolute_difference_as_percent_of_the_mean_size": 6.4, "mean_absolute_difference_in_changes_between_members_as_percent_of_their_mean_size": 12.4}}}, {"quantity": "the best-oriented polar phase's energy over that of the polar phase in the film's named orientation, in meV per formula unit", "methods_and_checks": ["DFT, from structures that the learned potential PET-MAD proposed. Each semilocal functional has its own relaxations, and any other method is a single point on those of r²SCAN+rVV10. A film is a bulk cell, strained from its own composition's stress-free polar phase. This phase takes its lowest orientation on that plane in r²SCAN+rVV10, while the polar one that it's set against isn't turned. The other methods mostly keep that orientation, which needn't be their lowest. The nearest checks against measurements follow, for r²SCAN+rVV10. The tetragonal phase's energy over the monoclinic's at 0 K, against the heats of that change in hot HfO2 and ZrO2: 28% too high on 2 values (mark 30%); the change is 98% off. This missed our marks. Whether the dopants with which one lab found a high remanent polarisation (Y, La, Sr, Ba, Nd, Sm and Er) favour polar over monoclinic HfO2, at 6.25%, more than those with a low one (Al, Ga, In, Mg, Co and Ni): 42 of 42 pairs go the right way. This met our marks. The order within either group wasn't tested. Which way HfO2's phases move with more Y, Sr, Ba, Mg or Ce, against experiment: 5 of 6 go the right way. This met our marks. The wrong one is Mg's."], "members": [{"member": "Si", "r²SCAN+rVV10": -31.3, "r²SCAN": -32.6, "PBEsol": -31.5, "LDA": -34.6, "HSE06": -37.5}, {"member": "Ge", "r²SCAN+rVV10": -52.0, "r²SCAN": -48.3, "PBEsol": -50.9, "LDA": -55.5, "HSE06": -51.4}, {"member": "Ce", "r²SCAN+rVV10": -62.3, "r²SCAN": -59.6, "PBEsol": -59.0, "LDA": -62.2, "HSE06": -57.0}, {"member": "Ti", "r²SCAN+rVV10": -59.1, "r²SCAN": -53.1, "PBEsol": -57.3, "LDA": -62.5, "HSE06": -55.5}], "agreement": {"margin": 2.0, "all methods": {"on_each_member's_sign": {"agree": 4, "disagree": 0}, "on_each_pair's_order": {"agree": 5, "disagree": 0, "too_close_to_tell": 1}}, "r²SCAN against r²SCAN+rVV10": {"on_each_member's_sign": {"agree": 4, "disagree": 0}, "on_each_pair's_order": {"agree": 6, "disagree": 0}, "mean_difference": 2.77, "mean_absolute_difference_as_percent_of_the_mean_size": 6.7, "mean_absolute_difference_in_changes_between_members_as_percent_of_their_mean_size": 22.9}, "PBEsol against r²SCAN+rVV10": {"on_each_member's_sign": {"agree": 4, "disagree": 0}, "on_each_pair's_order": {"agree": 5, "disagree": 0, "too_close_to_tell": 1}, "mean_difference": 1.5, "mean_absolute_difference_as_percent_of_the_mean_size": 3.1, "mean_absolute_difference_in_changes_between_members_as_percent_of_their_mean_size": 11.2}, "LDA against r²SCAN+rVV10": {"on_each_member's_sign": {"agree": 4, "disagree": 0}, "on_each_pair's_order": {"agree": 5, "disagree": 0, "too_close_to_tell": 1}, "mean_difference": -2.53, "mean_absolute_difference_as_percent_of_the_mean_size": 5.0, "mean_absolute_difference_in_changes_between_members_as_percent_of_their_mean_size": 10.9}, "HSE06 against r²SCAN+rVV10": {"on_each_member's_sign": {"agree": 4, "disagree": 0}, "on_each_pair's_order": {"agree": 5, "disagree": 0, "too_close_to_tell": 1}, "mean_difference": 0.825, "mean_absolute_difference_as_percent_of_the_mean_size": 7.7, "mean_absolute_difference_in_changes_between_members_as_percent_of_their_mean_size": 37.5}}}, {"quantity": "the polar phase's gap, in eV", "methods_and_checks": ["DFT, from structures that the learned potential PET-MAD proposed. Each semilocal functional has its own relaxations, and any other method is a single point on those of r²SCAN+rVV10. A film is a bulk cell, strained from its own composition's stress-free polar phase. The gap counts a defect's level. The nearest checks against measurements follow. The HSE06 gap, against a film of Hf0.5Zr0.5O2: 6% too high on 1 value (mark 10%). This met our marks."], "members": [{"member": "Si", "r²SCAN+rVV10": 4.21, "r²SCAN": 4.2, "PBEsol": 3.66, "LDA": 3.68, "HSE06": 5.35}, {"member": "Ge", "r²SCAN+rVV10": 4.2, "r²SCAN": 4.21, "PBEsol": 3.56, "LDA": 3.58, "HSE06": 5.34}, {"member": "Ce", "r²SCAN+rVV10": 2.51, "r²SCAN": 2.46, "PBEsol": 2.2, "LDA": 2.25, "HSE06": 4.16}, {"member": "Ti", "r²SCAN+rVV10": 3.46, "r²SCAN": 3.46, "PBEsol": 3.06, "LDA": 3.07, "HSE06": 4.74}], "agreement": {"margin": 0.03, "all methods": {"on_each_member's_sign": {"agree": 4, "disagree": 0}, "on_each_pair's_order": {"agree": 5, "disagree": 0, "too_close_to_tell": 1}}, "r²SCAN against r²SCAN+rVV10": {"on_each_member's_sign": {"agree": 4, "disagree": 0}, "on_each_pair's_order": {"agree": 5, "disagree": 0, "too_close_to_tell": 1}, "mean_difference": -0.0125, "mean_absolute_difference_as_percent_of_the_mean_size": 0.5, "mean_absolute_difference_in_changes_between_members_as_percent_of_their_mean_size": 3.3}, "PBEsol against r²SCAN+rVV10": {"on_each_member's_sign": {"agree": 4, "disagree": 0}, "on_each_pair's_order": {"agree": 5, "disagree": 0, "too_close_to_tell": 1}, "mean_difference": -0.475, "mean_absolute_difference_as_percent_of_the_mean_size": 13.2, "mean_absolute_difference_in_changes_between_members_as_percent_of_their_mean_size": 19.5}, "LDA against r²SCAN+rVV10": {"on_each_member's_sign": {"agree": 4, "disagree": 0}, "on_each_pair's_order": {"agree": 5, "disagree": 0, "too_close_to_tell": 1}, "mean_difference": -0.45, "mean_absolute_difference_as_percent_of_the_mean_size": 12.5, "mean_absolute_difference_in_changes_between_members_as_percent_of_their_mean_size": 20.9}, "HSE06 against r²SCAN+rVV10": {"on_each_member's_sign": {"agree": 4, "disagree": 0}, "on_each_pair's_order": {"agree": 5, "disagree": 0, "too_close_to_tell": 1}, "mean_difference": 1.3, "mean_absolute_difference_as_percent_of_the_mean_size": 36.2, "mean_absolute_difference_in_changes_between_members_as_percent_of_their_mean_size": 28.6}}}, {"quantity": "the barrier to uniform reversal by the tetragonal structure, in meV per formula unit", "methods_and_checks": ["DFT, from structures that the learned potential PET-MAD proposed. Each semilocal functional has its own relaxations, and any other method is a single point on those of r²SCAN+rVV10. A film is a bulk cell, strained from its own composition's stress-free polar phase. A barrier is its top over the starting state, so it leaves out the larger climb from any lower structure on the way. Barriers have no measured values. The nearest checks against measurements follow, for r²SCAN+rVV10. The steepest slope of a uniform reversal's energy against its polarisation, on the route where it's least, against the coercive fields along c of (111) HfO2 films with Ce, Y or Zr: 7.7 times as large on 5 values (mark 50%). This missed our marks. Films switch by nuclei and moving walls."], "members": [{"member": "Si", "r²SCAN+rVV10": 67.2, "r²SCAN": 70.6, "PBEsol": 59.5, "LDA": 51.5, "HSE06": 62.0}, {"member": "Ge", "r²SCAN+rVV10": 45.1, "r²SCAN": 43.8, "PBEsol": 41.7, "LDA": 37.6, "HSE06": 42.2}, {"member": "Ce", "r²SCAN+rVV10": 36.5, "r²SCAN": 36.3, "PBEsol": 31.0, "LDA": 24.2, "HSE06": 31.6}, {"member": "Ti", "r²SCAN+rVV10": 54.8, "r²SCAN": 53.6, "PBEsol": 50.1, "LDA": 44.0, "HSE06": 49.2}], "agreement": {"margin": 2.0, "all methods": {"on_each_member's_sign": {"agree": 4, "disagree": 0}, "on_each_pair's_order": {"agree": 6, "disagree": 0}}, "r²SCAN against r²SCAN+rVV10": {"on_each_member's_sign": {"agree": 4, "disagree": 0}, "on_each_pair's_order": {"agree": 6, "disagree": 0}, "mean_difference": 0.175, "mean_absolute_difference_as_percent_of_the_mean_size": 3.0, "mean_absolute_difference_in_changes_between_members_as_percent_of_their_mean_size": 14.8}, "PBEsol against r²SCAN+rVV10": {"on_each_member's_sign": {"agree": 4, "disagree": 0}, "on_each_pair's_order": {"agree": 6, "disagree": 0}, "mean_difference": -5.32, "mean_absolute_difference_as_percent_of_the_mean_size": 10.5, "mean_absolute_difference_in_changes_between_members_as_percent_of_their_mean_size": 13.5}, "LDA against r²SCAN+rVV10": {"on_each_member's_sign": {"agree": 4, "disagree": 0}, "on_each_pair's_order": {"agree": 6, "disagree": 0}, "mean_difference": -11.6, "mean_absolute_difference_as_percent_of_the_mean_size": 22.7, "mean_absolute_difference_in_changes_between_members_as_percent_of_their_mean_size": 25.6}, "HSE06 against r²SCAN+rVV10": {"on_each_member's_sign": {"agree": 4, "disagree": 0}, "on_each_pair's_order": {"agree": 6, "disagree": 0}, "mean_difference": -4.65, "mean_absolute_difference_as_percent_of_the_mean_size": 9.1, "mean_absolute_difference_in_changes_between_members_as_percent_of_their_mean_size": 8.3}}}, {"quantity": "the barrier to uniform reversal across the cation planes, in meV per formula unit", "methods_and_checks": ["DFT, from structures that the learned potential PET-MAD proposed. Each semilocal functional has its own relaxations, and any other method is a single point on those of r²SCAN+rVV10. A film is a bulk cell, strained from its own composition's stress-free polar phase. A barrier is its top over the starting state, so it leaves out the larger climb from any lower structure on the way. Barriers have no measured values. The nearest checks against measurements follow, for r²SCAN+rVV10. The steepest slope of a uniform reversal's energy against its polarisation, on the route where it's least, against the coercive fields along c of (111) HfO2 films with Ce, Y or Zr: 7.7 times as large on 5 values (mark 50%). This missed our marks. Films switch by nuclei and moving walls."], "members": [{"member": "Si", "r²SCAN+rVV10": 120.3, "r²SCAN": 133.1, "PBEsol": 118.2, "LDA": 111.8, "HSE06": 150.7}, {"member": "Ge", "r²SCAN+rVV10": 98.7, "r²SCAN": 113.2, "PBEsol": 98.5, "LDA": 93.7, "HSE06": 131.8}, {"member": "Ce", "r²SCAN+rVV10": 92.4, "r²SCAN": 102.0, "PBEsol": 95.4, "LDA": 97.1, "HSE06": 118.2}, {"member": "Ti", "r²SCAN+rVV10": 80.9, "r²SCAN": 91.7, "PBEsol": 82.5, "LDA": 81.9, "HSE06": 105.9}], "agreement": {"margin": 2.0, "all methods": {"on_each_member's_sign": {"agree": 4, "disagree": 0}, "on_each_pair's_order": {"agree": 5, "disagree": 1}}, "r²SCAN against r²SCAN+rVV10": {"on_each_member's_sign": {"agree": 4, "disagree": 0}, "on_each_pair's_order": {"agree": 6, "disagree": 0}, "mean_difference": 11.9, "mean_absolute_difference_as_percent_of_the_mean_size": 12.2, "mean_absolute_difference_in_changes_between_members_as_percent_of_their_mean_size": 13.4}, "PBEsol against r²SCAN+rVV10": {"on_each_member's_sign": {"agree": 4, "disagree": 0}, "on_each_pair's_order": {"agree": 6, "disagree": 0}, "mean_difference": 0.575, "mean_absolute_difference_as_percent_of_the_mean_size": 1.8, "mean_absolute_difference_in_changes_between_members_as_percent_of_their_mean_size": 13.7}, "LDA against r²SCAN+rVV10": {"on_each_member's_sign": {"agree": 4, "disagree": 0}, "on_each_pair's_order": {"agree": 5, "disagree": 1}, "mean_difference": -1.95, "mean_absolute_difference_as_percent_of_the_mean_size": 4.9, "mean_absolute_difference_in_changes_between_members_as_percent_of_their_mean_size": 36.6}, "HSE06 against r²SCAN+rVV10": {"on_each_member's_sign": {"agree": 4, "disagree": 0}, "on_each_pair's_order": {"agree": 6, "disagree": 0}, "mean_difference": 28.6, "mean_absolute_difference_as_percent_of_the_mean_size": 29.1, "mean_absolute_difference_in_changes_between_members_as_percent_of_their_mean_size": 23.2}}}, {"quantity": "the barrier on the lowest free path found, in meV per formula unit", "methods_and_checks": ["DFT, from structures that the learned potential PET-MAD proposed. Each semilocal functional has its own relaxations, and any other method is a single point on those of r²SCAN+rVV10. A film is a bulk cell, strained from its own composition's stress-free polar phase. A barrier is its top over the starting state, so it leaves out the larger climb from any lower structure on the way. On a free path the rows of atoms needn't reverse in step, so its barrier depends on the cell's size. The main method is r²SCAN+rVV10. The other methods have only the saddle that is highest in the main one. Barriers have no measured values. The nearest checks against measurements follow, for r²SCAN+rVV10. The steepest slope of a uniform reversal's energy against its polarisation, on the route where it's least, against the coercive fields along c of (111) HfO2 films with Ce, Y or Zr: 7.7 times as large on 5 values (mark 50%). This missed our marks. Films switch by nuclei and moving walls."], "members": [{"member": "Si", "note": "Its own record lists a doubt. In LDA no saddle was found near the free path's top, so it has no value there. In PET-MAD the free path passes through a structure 41 meV per formula unit below both polar states. The barrier that is given counts from the start, and the climb out of that structure is larger.", "r²SCAN+rVV10": 16.7, "r²SCAN": 14.2, "PBEsol": 15.5, "HSE06": 11.9}, {"member": "Ge", "note": "Its own record lists a doubt. In PET-MAD the free path passes through a structure 32 meV per formula unit below both polar states. The barrier that is given counts from the start, and the climb out of that structure is larger. On the free path HSE06 has only a point at the r²SCAN+rVV10 top, and is much lower there. Its own top may lie elsewhere on that path and be higher.", "r²SCAN+rVV10": 8.6, "r²SCAN": 7.8, "PBEsol": 8.9, "LDA": 6.0, "HSE06": 5.0}, {"member": "Ce", "note": "Its own record lists a doubt. In PET-MAD the free path passes through a structure 35 meV per formula unit below both polar states. The barrier that is given counts from the start, and the climb out of that structure is larger.", "r²SCAN+rVV10": 27.7, "r²SCAN": 31.4, "PBEsol": 29.3}, {"member": "Ti", "note": "Its own record lists a doubt. In PET-MAD the free path passes through a structure 47 meV per formula unit below both polar states. The barrier that is given counts from the start, and the climb out of that structure is larger.", "r²SCAN+rVV10": 22.1, "r²SCAN": 23.5, "PBEsol": 21.9, "LDA": 23.7, "HSE06": 27.0}]}, {"quantity": "the polarisation that reverses by the tetragonal structure, in μC/cm²", "methods_and_checks": ["DFT, from structures that the learned potential PET-MAD proposed. Each semilocal functional has its own relaxations, and any other method is a single point on those of r²SCAN+rVV10. A film is a bulk cell, strained from its own composition's stress-free polar phase. The nearest checks against measurements follow, for r²SCAN+rVV10. The polarisation by the tetragonal route, against spontaneous ones inferred from Y-doped HfO2 films: 12% off on 3 values (mark 20%). This met our marks. That polarisation, against √3 times the remanent one of (111) HfO2 films with Ce, Y or Zr: 2.1 times as large on 5 values (mark 20%); the changes are 46% off; 2 of 2 go the right way. This missed our marks. A remanent value counts only the part of a film that is polar and switches."], "members": [{"member": "Si", "r²SCAN+rVV10": 57.8, "r²SCAN": 56.6, "PBEsol": 58.2, "LDA": 58.6}, {"member": "Ge", "r²SCAN+rVV10": 56.4, "r²SCAN": 54.5, "PBEsol": 57.2, "LDA": 58.2}, {"member": "Ce", "r²SCAN+rVV10": 60.6, "r²SCAN": 59.3, "PBEsol": 60.5, "LDA": 60.6}, {"member": "Ti", "r²SCAN+rVV10": 65.5, "r²SCAN": 63.7, "PBEsol": 65.8, "LDA": 66.4}], "agreement": {"margin": 0.3, "all methods": {"on_each_member's_sign": {"agree": 4, "disagree": 0}, "on_each_pair's_order": {"agree": 6, "disagree": 0}}, "r²SCAN against r²SCAN+rVV10": {"on_each_member's_sign": {"agree": 4, "disagree": 0}, "on_each_pair's_order": {"agree": 6, "disagree": 0}, "mean_difference": -1.55, "mean_absolute_difference_as_percent_of_the_mean_size": 2.6, "mean_absolute_difference_in_changes_between_members_as_percent_of_their_mean_size": 8.6}, "PBEsol against r²SCAN+rVV10": {"on_each_member's_sign": {"agree": 4, "disagree": 0}, "on_each_pair's_order": {"agree": 6, "disagree": 0}, "mean_difference": 0.35, "mean_absolute_difference_as_percent_of_the_mean_size": 0.7, "mean_absolute_difference_in_changes_between_members_as_percent_of_their_mean_size": 9.3}, "LDA against r²SCAN+rVV10": {"on_each_member's_sign": {"agree": 4, "disagree": 0}, "on_each_pair's_order": {"agree": 6, "disagree": 0}, "mean_difference": 0.875, "mean_absolute_difference_as_percent_of_the_mean_size": 1.5, "mean_absolute_difference_in_changes_between_members_as_percent_of_their_mean_size": 18.3}}}, {"quantity": "the polarisation that reverses across the cation planes, in μC/cm²", "methods_and_checks": ["DFT, from structures that the learned potential PET-MAD proposed. Each semilocal functional has its own relaxations, and any other method is a single point on those of r²SCAN+rVV10. A film is a bulk cell, strained from its own composition's stress-free polar phase. The nearest checks against measurements follow, for r²SCAN+rVV10. The polarisation by the tetragonal route, against spontaneous ones inferred from Y-doped HfO2 films: 12% off on 3 values (mark 20%). This met our marks. That polarisation, against √3 times the remanent one of (111) HfO2 films with Ce, Y or Zr: 2.1 times as large on 5 values (mark 20%); the changes are 46% off; 2 of 2 go the right way. This missed our marks. A remanent value counts only the part of a film that is polar and switches."], "members": [{"member": "Si", "r²SCAN+rVV10": 70.5, "r²SCAN": 70.8, "PBEsol": 70.7, "LDA": 72.5}, {"member": "Ge", "r²SCAN+rVV10": 72.3, "r²SCAN": 73.6, "PBEsol": 72.1, "LDA": 73.3}, {"member": "Ce", "r²SCAN+rVV10": 66.0, "r²SCAN": 66.7, "PBEsol": 66.8, "LDA": 68.7}, {"member": "Ti", "r²SCAN+rVV10": 63.0, "r²SCAN": 63.9, "PBEsol": 63.3, "LDA": 64.8}], "agreement": {"margin": 0.3, "all methods": {"on_each_member's_sign": {"agree": 4, "disagree": 0}, "on_each_pair's_order": {"agree": 6, "disagree": 0}}, "r²SCAN against r²SCAN+rVV10": {"on_each_member's_sign": {"agree": 4, "disagree": 0}, "on_each_pair's_order": {"agree": 6, "disagree": 0}, "mean_difference": 0.8, "mean_absolute_difference_as_percent_of_the_mean_size": 1.2, "mean_absolute_difference_in_changes_between_members_as_percent_of_their_mean_size": 9.9}, "PBEsol against r²SCAN+rVV10": {"on_each_member's_sign": {"agree": 4, "disagree": 0}, "on_each_pair's_order": {"agree": 6, "disagree": 0}, "mean_difference": 0.275, "mean_absolute_difference_as_percent_of_the_mean_size": 0.6, "mean_absolute_difference_in_changes_between_members_as_percent_of_their_mean_size": 9.6}, "LDA against r²SCAN+rVV10": {"on_each_member's_sign": {"agree": 4, "disagree": 0}, "on_each_pair's_order": {"agree": 6, "disagree": 0}, "mean_difference": 1.88, "mean_absolute_difference_as_percent_of_the_mean_size": 2.8, "mean_absolute_difference_in_changes_between_members_as_percent_of_their_mean_size": 16.4}}}]}